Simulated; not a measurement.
{"formula": "SiAs2", "space_group": "Pbam", "property": "point defect", "of": {"defect": "Ge on As's site", "site": ["As", "4h", 0.0983, 0.6141, 0.5]}, "method": {"name": "HSE06 supercell at one k-point, with the atoms held where r²SCAN+rVV10 left them after a search in PBEsol, and corrected for its size", "program": "VASP 6.6.1, with our DFT code for the band gap and the permittivities, and pydefect 0.10.1 for the correction", "known_error": "Only two deep acceptors' levels were checked, which were 0.06 and 0.13 eV deeper than measured."}, "notes": ["Only the nearest neighbours are listed, so longer bonds may be left out.", "The remaining notes are on the crystal's structure and ground state.", "The gap in r²SCAN+rVV10 is typically 20 to 30% too narrow, by our tests."], "caution": "Some of these results are doubtful; see the notes after them.", "values": {"host_band_gap_eV": 1.5, "stable_charges": [0, -1], "further_charges_may_be_stable": true, "transition_levels": [{"charges": "0/-1", "above_valence_band_eV": 0.54, "below_conduction_band_eV": 0.96}]}, "structure": {"cell": {"a": 10.171, "b": 15.047, "c": 3.65}, "sites": [["Si", "4g", 0.0918, 0.1462, 0], ["Si", "4h", 0.1897, 0.7641, 0.5], ["As", "4g", 0.1671, 0.2942, 0], ["As", "4g", 0.2277, 0.5449, 0], ["As", "4h", 0.0472, 0.8896, 0.5], ["As", "4h", 0.0983, 0.6141, 0.5]], "relaxed_in": "r²SCAN+rVV10", "starting_structure": "a calculated one from the Materials Project"}, "ground_state": {"method": "r²SCAN+rVV10", "program": "our DFT code", "energy_above_hull_meV_per_atom": 0, "magnetic_order": "none"}, "notes_on_the_results": {"notes": ["Charges from +1 to −1 were calculated, in a supercell of 72 atoms whose images lie 10.2 Å apart. There, at one mean-value k-point, away from Γ, VASP relaxed nine defect structures with PBEsol, and then, with r²SCAN+rVV10, the best at each charge that the defect held. A relaxation stops, often at its first step in the second functional, once it is predicted to gain under 4 meV more in the first or 8 meV in the second, and that gain is counted. One that runs out of steps may have up to 50 meV left. The size correction (after Kumagai and Oba) uses a static permittivity of 9.1 to 12.5 by axis. Of three sites it is on the one that is lowest at a charge of −1, by 0.22 and 0.28 eV in PBEsol. Its other charges were started only there, and on another site its levels may differ. Of the four sites that As has, only three were calculated.", "VASP then ran HSE06 on three of the defect's structures and on the perfect cell, with the atoms held. Those are the states that were stable in r²SCAN or might become so, and the hybrid hasn't tested any other charge. The valence-band top is the perfect cell's highest level, moved by r²SCAN's step from its k-point to the true top, and the gap of 1.5 eV is HSE06's by our DFT code.", "A carrier is widely spread in the hybrid. In so small a cell its exchange with itself and the size correction then make its level too deep, so that isn't settled.", "A charge of +1 isn't counted, since its last carriers are probably the band's own, which only so small a cell holds near the defect.", "As the Fermi level rises through the gap, the defect's charge seems to go from +1 to 0, then −1. (+1/0) isn't settled, and came out 0.06 eV above the valence-band top and 1.43 eV below the conduction-band bottom. (0/−1) lies 0.54 eV above the valence-band top and 0.96 eV below the conduction-band bottom.", "Counting from the valence-band top, the study from r²SCAN+rVV10's energies, in the same gap, has (0/−1) at 0.51 eV.", "At a charge of −1, it has 1 Si at 2.49 Å and 2 As at 2.54 Å, where As had 1 Si at 2.44 Å and 2 As at 2.48 Å. At a charge of 0, with one unpaired electron and 45% of the atoms' spin on one Ge, it has 1 Si at 2.45 Å and 2 As at 2.50 Å, where As had 1 Si at 2.44 Å and 2 As at 2.48 Å. At a charge of +1, it has 1 Si at 2.43 Å and 2 As at 2.49 Å, where As had 1 Si at 2.44 Å and 2 As at 2.48 Å, and lies 0.3 Å off the site.", "At a charge of +1 a carrier has a wide orbital, which in so small a cell gains up to 0.08 eV too much by exchange with itself, so it may be bound that much less."]}, "run_times": {"this_property": ["Our DFT code, r²SCAN single point (24 atoms, 20 k-points): 8 s on 16 vCPUs (AMD EPYC).", "Our DFT code, r²SCAN single point (24 atoms, 72 k-points): 31 s on 4 vCPUs (Intel Xeon 6975P-C).", "Our DFT code, r²SCAN single point with band energies, 4 runs (24 atoms): from 23 s (20 k-points, bands at 15 k-points) to 31 s (20 k-points, bands at 7 k-points) on 4 vCPUs, summing to 1.9 min.", "Our DFT code, HSE06 single point with band energies (24 atoms, 32 k-points, bands at 2 k-points): 4.0 min on 32 vCPUs (AMD EPYC).", "Our DFT code, r²SCAN DFPT Γ-point phonons, permittivity and Born charges with their ground state (24 atoms, 40 k-points, further k-points of its own for the field's response): 4.3 min on 16 vCPUs (AMD EPYC).", "pydefect, finite-size charge corrections, 10 runs: 2 to 3 s each on 4 vCPUs, summing to 21 s.", "Its runs, timed or not, include those on the perfect crystal, and the semilocal search for the defect's structures."]}}